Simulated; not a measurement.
{"formula": "C6H4BrNO", "space_group": "P2_1/c", "property": "electric field gradients and quadrupole couplings", "method": {"name": "r²SCAN+rVV10", "program": "dft", "known_error": "In our tests on 74 crystals, 83 quadrupole couplings of various elements lay typically 10% from the measured ones, and within 25% four times in five, though small ones can be far off."}, "notes": ["The gradients are for atoms at rest. Vzz is the tensor's principal value of largest size. A coupling is the size of eQVzz/h, for the isotope's tabulated quadrupole moment Q (Stone, IAEA, INDC(NDS)-0833, 2021). A site's number counts its element's sites in the structure's order.", "Our tests had no ²H, and no ¹⁴N in a molecule. Where water or a CH₃, NH₃ or NH₄ group turns, a measured coupling is an average, and can be far smaller.", "The remaining notes are on the crystal's structure and ground state.", "In a crystal of molecules, the gap in r²SCAN+rVV10 was typically 35 to 45% narrower than by G₀W₀ in our tests."], "caution": "Some of these results are doubtful; see the notes after them.", "values": {"sites": {"C1": {"Vzz_1e21_V_per_m2": 5.28, "asymmetry": 0.2}, "C2": {"Vzz_1e21_V_per_m2": 2.34, "asymmetry": 0.94}, "C3": {"Vzz_1e21_V_per_m2": 3.72, "asymmetry": 0.17}, "C4": {"Vzz_1e21_V_per_m2": 4.04, "asymmetry": 0.17}, "C5": {"Vzz_1e21_V_per_m2": -2.79, "asymmetry": 0.41}, "C6": {"Vzz_1e21_V_per_m2": 3.0, "asymmetry": 0.35}, "H1": {"Vzz_1e21_V_per_m2": 2.49, "asymmetry": 0.03, "isotope": "2H", "quadrupole_coupling_size_MHz": 0.172, "highest_NQR_line_MHz": 0.131}, "H2": {"Vzz_1e21_V_per_m2": 2.78, "asymmetry": 0.06, "isotope": "2H", "quadrupole_coupling_size_MHz": 0.192, "highest_NQR_line_MHz": 0.147}, "H3": {"Vzz_1e21_V_per_m2": 2.63, "asymmetry": 0.05, "isotope": "2H", "quadrupole_coupling_size_MHz": 0.182, "highest_NQR_line_MHz": 0.138}, "H4": {"Vzz_1e21_V_per_m2": 2.87, "asymmetry": 0.06, "isotope": "2H", "quadrupole_coupling_size_MHz": 0.199, "highest_NQR_line_MHz": 0.152}, "O": {"Vzz_1e21_V_per_m2": -18.4, "asymmetry": 0.42, "isotope": "17O", "quadrupole_coupling_size_MHz": 11.4, "highest_NQR_line_MHz": 3.3}, "N": {"Vzz_1e21_V_per_m2": -9.56, "asymmetry": 0.22, "isotope": "14N", "quadrupole_coupling_size_MHz": 4.72, "highest_NQR_line_MHz": 3.81}, "Br": {"Vzz_1e21_V_per_m2": 71.5, "asymmetry": 0.12, "Vzz_axis": "towards a neighbouring C", "isotope": "79Br", "quadrupole_coupling_size_MHz": 534, "highest_NQR_line_MHz": 268}}}, "structure": {"cell": {"a": 15.007, "b": 6.179, "c": 6.556, "beta": 97.51}, "sites": [["C", "4e", 0.078, 0.1444, 0.1495], ["C", "4e", 0.1615, 0.2278, 0.65], ["C", "4e", 0.1611, 0.0031, 0.6404], ["C", "4e", 0.2431, 0.6033, 0.1462], ["C", "4e", 0.3132, 0.2417, 0.6679], ["C", "4e", 0.3217, 0.0174, 0.6606], ["H", "4e", 0.0884, 0.5321, 0.6647], ["H", "4e", 0.0978, 0.5825, 0.1302], ["H", "4e", 0.246, 0.7212, 0.641], ["H", "4e", 0.3868, 0.5591, 0.1653], ["O", "4e", 0.0037, 0.2247, 0.1347], ["N", "4e", 0.2373, 0.1535, 0.1635], ["Br", "4e", 0.4191, 0.0821, 0.1878]], "relaxed_in": "r²SCAN+rVV10", "starting_structure": "a measured one from the Crystallography Open Database"}, "ground_state": {"method": "r²SCAN+rVV10", "program": "dft", "energy_above_hull_meV_per_atom": 367, "magnetic_order": "none"}, "notes_on_the_results": {"notes": ["Among the atoms of Br, Vzz lies along 2 different directions.", "By Löwdin's projections, Br's p orbital along the axis of Vzz holds 1.22 electrons, and the two across it 1.94 each on average. These counts move charge from anions to cations, so they compare only between sites with like neighbours, and to about 0.03 electron. In our tests such counts followed large changes of a gradient, but not always those of about 10%.", "Where the asymmetry is near 1, Vzz's sign and axis say little.", "The remaining notes are on the crystal's structure and ground state.", "Its volume ends 7% smaller than in the measured structure from which it began. The calculation leaves out thermal and zero-point expansion."]}, "run_times": {"this_property": ["r²SCAN+rVV10 single point with electric field gradients (52 atoms, 60 k-points): 18 s on 16 vCPUs (AMD EPYC).", "r²SCAN+rVV10 single point (52 atoms, 60 k-points): 19 s on 16 vCPUs (AMD EPYC).", "Together these used 9.9 vCPU-minutes."]}}